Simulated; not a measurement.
{"formula": "Hf3Zr4P8", "space_group": "C2/m", "property": "relaxed structure and formation energy", "method": {"name": "r²SCAN", "program": "dft", "known_error": "On compounds other than oxides and halides in our tests, it missed measured formation enthalpies by 0.06 eV per atom and volumes by 1.6% on average. Its competing phases and elements may have used any of our builds. Put on one zero, their energies agreed within 0.13 meV per atom in nine of ten, but about one magnetic run in fifty ended in another state."}, "notes": ["A learned potential took the relaxation's first steps, and DFT finished it. No distortion of lower symmetry was looked for, except any that an order of spins or orbitals brings, so the crystal may be unstable against one.", "The values with spin–orbit coupling rest on a further run, with no atom moved. All the others leave it out.", "The hull is built from a list of measured and predicted phases of these elements, in the same method. Most of those were relaxed by a learned potential and then loosely by DFT, which in a few left the potential's cell as it was.", "In our tests the cohesive energies of 22 transition metals missed by 0.4 eV per atom on average, and a compound carries its elements' errors in proportion.", "The states at the Fermi level are averaged over about 0.1 eV.", "A label such as Hf1 counts that element's sites, in the structure's order.", "The formation energy is relative to hcp Hf, ω-Zr (lower in r²SCAN than its usual form) and black P (measured enthalpies usually start from red P or else from white P, which lies higher).", "Our list of phases has no other structure of this formula, so none was compared."], "structure": {"cell": {"a": 10.474, "b": 10.502, "c": 7.406, "beta": 134.97}, "sites": [["Hf", "2a", 0, 0, 0], ["Hf", "4f", 0.25, 0.25, 0.5], ["Zr", "2b", 0, 0.5, 0], ["Zr", "2c", 0, 0, 0.5], ["Zr", "4e", 0.25, 0.25, 0], ["P", "4g", 0, 0.2487, 0], ["P", "4h", 0, 0.2547, 0.5], ["P", "4i", 0.2533, 0, 0.0094], ["P", "4i", 0.2536, 0, 0.4972]], "relaxed_in": "r²SCAN", "before_relaxation": {"source": "a calculated one from the Alexandria database", "space_group": "C2/m", "cell": {"a": 10.489, "b": 10.493, "c": 7.418, "beta": 134.96}, "sites": [["Hf", "2a", 0, 0, 0], ["Hf", "4f", 0.25, 0.25, 0.5], ["Zr", "2b", 0, 0.5, 0], ["Zr", "2c", 0, 0, 0.5], ["Zr", "4e", 0.25, 0.25, 0], ["P", "4g", 0, 0.2486, 0], ["P", "4h", 0, 0.2564, 0.5], ["P", "4i", 0.2547, 0, 0.0126], ["P", "4i", 0.2549, 0, 0.4969]]}}, "values": {"formation_energy_eV_per_atom": -1.37, "energy_above_hull_meV_per_atom": 49, "cohesive_energy_eV_per_atom": 5.97, "band_gap_eV": 0.0, "states_at_fermi_level_per_eV_per_atom": 0.36, "unenhanced_sommerfeld_coefficient_mJ_per_K2_per_mol_of_atoms": 0.85, "density_g_per_cm3": 6.62, "volume_Å3_per_atom": 19.21, "magnetic_order": "none", "formation_energy_with_spin_orbit_eV_per_atom": -1.368, "band_gap_with_spin_orbit_eV": 0.0, "states_at_fermi_level_with_spin_orbit_per_eV_per_atom": 0.36, "dimensions_of_bonding": 3, "is_polar": false, "nearest_neighbours_Å": {"Hf–P": 2.6, "Zr–P": 2.62}, "neighbours": {"Hf1 and Hf2": "6 P at 2.60 to 2.63 Å [HfP₆ octahedron]", "Zr1 and Zr3": "6 P at 2.62 to 2.64 Å [ZrP₆ octahedron]", "Zr2": "6 P at 2.67 Å [ZrP₆ octahedron]", "P1": "3 Hf (1 at 2.61 and 2 at 2.62 Å) and 3 Zr (2 at 2.62 and 1 at 2.64 Å)", "P2": "2 Hf at 2.62 Å and 3 Zr (2 at 2.62 and 1 at 2.67 Å)", "P3": "1 Hf at 2.60 Å and 4 Zr (3 at 2.63 and 1 at 2.67 Å)", "P4": "3 Hf (1 at 2.61 and 2 at 2.63 Å) and 2 Zr at 2.64 and 2.67 Å"}, "shortest_distances_of_other_pairs_Å": {"Hf–Zr": 3.7, "Zr–Zr": 3.71, "Hf–Hf": 3.71}, "lowest_mixture_of_other_formulas": [{"formula": "HfZrP2", "space_group": "P6_3mc", "share_of_atoms": 0.533, "formation_energy_eV_per_atom": -1.501, "structure_is_from": "OQMD"}, {"formula": "ZrP", "space_group": "P6_3/mmc", "share_of_atoms": 0.267, "formation_energy_eV_per_atom": -1.557, "structure_is_from": "the Materials Project"}, {"formula": "HfP2", "space_group": "I4/mcm", "share_of_atoms": 0.2, "formation_energy_eV_per_atom": -1.018, "structure_is_from": "Alexandria"}], "energy_above_that_mixture_meV_per_atom": 49}, "notes_on_the_results": {"notes": ["Through its 6 P, Hf1 shares edges with 4 Hf and 6 Zr, and corners with 6 Zr. Through its 6 P, Hf2 shares edges with 2 Hf and 8 Zr, and corners with 6 Hf (Hf–P–Hf 178 to 179°). Through its 6 P, Zr1 shares edges with 4 Hf and 6 Zr, and corners with 6 Hf. Through its 6 P, Zr2 shares edges with 6 Hf and 6 Zr. Through its 6 P, Zr3 shares edges with 6 Hf and 4 Zr, and corners with 6 Zr (Zr–P–Zr 178 to 179°).", "No lower state came from starting with parallel or opposed spins."]}, "run_times": {"relaxation_and_ground_state": ["The learned potential PET-MAD, first guess at the structure, which DFT may not use (15 atoms): 14 s on 4 vCPUs (AMD EPYC).", "r²SCAN single point, 3 runs (15 atoms): from 23 s (3×3×3 k-mesh, spin-polarised) to 27 s (128 k-points, light settings) on 4 vCPUs (Intel Xeon), summing to 76 s.", "r²SCAN single point, 9 runs: from 8 s (15 atoms, 5×5×5 k-mesh, spin-polarised, light settings) to 27 s (30 atoms, 64 k-points, spin-polarised, light settings) on 16 vCPUs, summing to 1.7 min.", "r²SCAN relaxation, 2 runs (15 atoms): 20 s (5×5×5 k-mesh, 5 steps) and 47 s (300 k-points, 4 steps) on 16 vCPUs (Intel Xeon).", "r²SCAN single point with band energies (15 atoms, 180 k-points, bands at 239 k-points): 20 s on 16 vCPUs (AMD EPYC).", "r²SCAN single point with density of states (15 atoms, 4×4×4 k-mesh, 8×8×8 k-mesh for the density of states): 10 s on 16 vCPUs (AMD EPYC).", "r²SCAN+SOC single point with density of states (15 atoms, 4×4×4 k-mesh, 8×8×8 k-mesh for the density of states): 36 s on 16 vCPUs (AMD EPYC).", "Together these used 69 vCPU-minutes."]}}